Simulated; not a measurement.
{"formula": "Zr2Ni5Rh", "space_group": "Pbam", "property": "relaxed structure and formation energy", "method": {"name": "r²SCAN", "program": "dft", "known_error": "On alloys and other crystals with few anions or none in our tests, it missed measured formation enthalpies by 0.05 eV per atom and volumes by 1.5% on average. Its competing phases and elements may have used any of our builds. Put on one zero, their energies agreed within 0.13 meV per atom in nine of ten, but about one magnetic run in fifty ended in another state."}, "notes": ["A learned potential took the relaxation's first steps, and DFT finished it. No distortion of lower symmetry was looked for, except any that an order of spins or orbitals brings, so the crystal may be unstable against one.", "The hull is built from a list of measured and predicted phases of these elements, in the same method. Most of those were relaxed by a learned potential and then loosely by DFT, which in a few left the potential's cell as it was.", "In our tests the cohesive energies of 22 transition metals missed by 0.4 eV per atom on average, and a compound carries its elements' errors in proportion.", "The states at the Fermi level are averaged over about 0.1 eV.", "A label such as Ni1 counts that element's sites, in the structure's order.", "The formation energy is relative to ω-Zr (lower in r²SCAN than its usual form), ferromagnetic fcc Ni and fcc Rh.", "Our list of phases has no other structure of this formula, so none was compared."], "caution": "Some of these results are doubtful; see the notes after them.", "values": {"formation_energy_eV_per_atom": -0.486, "energy_above_hull_meV_per_atom": 10, "cohesive_energy_eV_per_atom": 5.5, "band_gap_eV": 0.0, "states_at_fermi_level_per_eV_per_atom": 0.5, "unenhanced_sommerfeld_coefficient_mJ_per_K2_per_mol_of_atoms": 1.19, "density_g_per_cm3": 9.08, "volume_Å3_per_atom": 13.23, "magnetic_order": "ferromagnetic", "kind_of_order_is_decided_in_this_method": false, "net_moment_μB_per_formula_unit": 0.28, "dimensions_of_bonding": 3, "is_polar": false, "nearest_neighbours_Å": {"Ni–Ni": 2.61, "Zr–Ni": 2.62, "Zr–Rh": 2.66}, "neighbours": {"Zr": "10 Ni at 2.62 to 2.70 Å and 2 Rh at 2.66 Å [cuboctahedron]", "Ni1": "6 Ni (2 at 2.63 and 4 at 2.65 Å), 4 Zr at 2.66 Å and 2 Rh at 2.66 Å [cuboctahedron]", "Ni2": "6 Ni (2 at 2.61, 2 at 2.65 and 2 at 2.66 Å), 4 Zr (1 at 2.62, 1 at 2.63 and 2 at 2.70 Å) and 2 Rh at 2.69 Å [cuboctahedron]", "Ni3": "7 Ni (2 at 2.61, 1 at 2.63 and 4 at 2.66 Å), 4 Zr (2 at 2.63 and 2 at 2.67 Å) and 1 Rh at 2.68 Å [cuboctahedron]", "Rh": "4 Zr at 2.66 Å and 8 Ni (2 at 2.66, 2 at 2.68 and 4 at 2.69 Å) [cuboctahedron]"}, "shortest_distances_of_other_pairs_Å": {"Zr–Zr": 3.74, "Rh–Rh": 3.74}, "lowest_mixture_of_other_formulas": [{"formula": "ZrNi3", "space_group": "P6_3/mmc", "share_of_atoms": 0.5, "formation_energy_eV_per_atom": -0.441, "structure_is_from": "the Materials Project"}, {"formula": "ZrNi2Rh", "space_group": "P4/mmm", "share_of_atoms": 0.5, "formation_energy_eV_per_atom": -0.551, "structure_is_from": "Alexandria"}], "energy_above_that_mixture_meV_per_atom": 10}, "structure": {"cell": {"a": 5.323, "b": 10.63, "c": 3.742}, "sites": [["Zr", "4g", 0.2506, 0.3743, 0], ["Ni", "2b", 0, 0, 0.5], ["Ni", "4g", 0.2438, 0.1282, 0], ["Ni", "4h", 0.0026, 0.7525, 0.5], ["Rh", "2d", 0, 0.5, 0.5]], "relaxed_in": "r²SCAN", "before_relaxation": {"source": "a guess, made by putting other elements into a known structure and scaling its cell", "space_group": "Pbam", "cell": {"a": 5.33, "b": 10.641, "c": 3.735}, "sites": [["Zr", "4g", 0.2487, 0.374, 0], ["Ni", "2b", 0, 0, 0.5], ["Ni", "4g", 0.2399, 0.1293, 0], ["Ni", "4h", 0.0086, 0.7529, 0.5], ["Rh", "2d", 0, 0.5, 0.5]]}}, "notes_on_the_results": {"notes": ["The magnetic order is undecided, since no order with opposed spins was tried. DFT often gives a metal weak moments that the real one lacks, so this one's may not be real."]}, "run_times": {"relaxation_and_ground_state": ["The learned potential PET-OMat, first guess at the structure, which DFT may not use (16 atoms): 8 s on 4 vCPUs (AMD EPYC).", "r²SCAN single point, 2 runs (16 atoms): 35 s (48 k-points, spin-polarised) and 35 s (160 k-points, light settings) on 4 vCPUs (Intel Xeon).", "r²SCAN single point, 4 runs (16 atoms): from 6 s (160 k-points, spin-polarised, light settings) to 39 s (420 k-points, spin-polarised) on 16 vCPUs, summing to 93 s.", "r²SCAN relaxation, 2 runs (16 atoms, spin-polarised): 15 s (180 k-points, 5 steps) and 53 s (420 k-points, 4 steps) on 16 vCPUs.", "r²SCAN single point with band energies (16 atoms, 420 k-points, bands at 202 k-points, spin-polarised): 28 s on 16 vCPUs (AMD EPYC).", "Together these used 56 vCPU-minutes."]}}